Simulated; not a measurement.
{"formula": "Cu2MnSiS4", "space_group": "I-42m", "property": "relaxed structure and formation energy", "method": {"name": "r²SCAN", "program": "dft", "known_error": "On compounds other than oxides and halides in our tests, it missed measured formation enthalpies by 0.06 eV per atom and volumes by 1.6% on average. Its competing phases and elements may have used any of our builds. Put on one zero, their energies agreed within 0.13 meV per atom in nine of ten, but about one magnetic run in fifty ended in another state."}, "notes": ["A learned potential took the relaxation's first steps, and DFT finished it. No distortion of lower symmetry was looked for, except any that an order of spins or orbitals brings, so the crystal may be unstable against one.", "The hull is built from a list of measured and predicted phases of these elements, in the same method. Most of those were relaxed by a learned potential and then loosely by DFT, which in a few left the potential's cell as it was.", "In our tests the cohesive energies of 22 transition metals missed by 0.4 eV per atom on average, and a compound carries its elements' errors in proportion.", "Its gap is called direct or indirect in the zone of the magnetic cell, which is twice as large as the crystal's primitive cell and folds its bands.", "r²SCAN can choose the wrong magnetic order, or give one to a crystal that really has none."], "caution": "Some of these results are doubtful; see the notes after them.", "values": {"formation_energy_eV_per_atom": -0.715, "energy_above_hull_meV_per_atom": 0, "cohesive_energy_eV_per_atom": 4.15, "band_gap_eV": 1.65, "gap_is_direct": false, "least_direct_gap_eV": 1.71, "density_g_per_cm3": 3.83, "volume_Å3_per_atom": 18.35, "magnetic_order": "antiferromagnetic", "kind_of_order_is_decided_in_this_method": true, "net_moment_μB_per_formula_unit": 0.0, "dimensions_of_bonding": 3, "is_polar": false, "nearest_neighbours_Å": {"Si–S": 2.15, "Cu–S": 2.29, "Mn–S": 2.43}, "neighbours": {"Cu": "4 S at 2.29 Å [CuS₄ tetrahedron]", "Mn": "4 S at 2.43 Å [MnS₄ tetrahedron, angles 106 to 116°]", "Si": "4 S at 2.15 Å [SiS₄ tetrahedron]", "S": "1 Si at 2.15 Å, 2 Cu at 2.29 Å and 1 Mn at 2.43 Å"}, "shortest_distances_of_other_pairs_Å": {"Cu–Mn": 3.71, "Cu–Si": 3.71, "Cu–Cu": 3.78, "Mn–Si": 3.78}, "lowest_mixture_of_other_formulas": [{"formula": "Cu4MnSi2S7", "space_group": "C2", "share_of_atoms": 0.875, "formation_energy_eV_per_atom": -0.646, "structure_is_by_analogy": true}, {"formula": "MnS", "space_group": "F-43m", "share_of_atoms": 0.125, "formation_energy_eV_per_atom": -1.12, "structure_is_from": "the Materials Project"}], "energy_above_that_mixture_meV_per_atom": -9}, "measured": ["Measured on Cu2MnSiS4 (orthorhombic, Pmn21): density 3.8 g/cm³.", "Measured on Cu2MnSiS4 (orthorhombic, Pmn21): density 3.74 g/cm³ (calculated from X-ray cell)."], "structure": {"cell": {"a": 5.349, "c": 10.263}, "sites": [["Cu", "4d", 0, 0.5, 0.25], ["Mn", "2a", 0, 0, 0], ["Si", "2b", 0, 0, 0.5], ["S", "8i", 0.2277, 0.2277, 0.3753]], "relaxed_in": "r²SCAN", "before_relaxation": {"source": "a calculated one from the Alexandria database", "space_group": "I-42m", "cell": {"a": 5.361, "c": 10.35}, "sites": [["Cu", "4d", 0, 0.5, 0.25], ["Mn", "2a", 0, 0, 0], ["Si", "2b", 0, 0, 0.5], ["S", "8i", 0.2295, 0.2295, 0.3761]]}}, "notes_on_the_results": {"notes": ["Through its 4 S, Cu shares corners with 4 Cu (Cu–S–Cu 111°), 4 Mn and 4 Si. Through its 4 S, Mn shares corners with 8 Cu and 4 Si. Through its 4 S, Si shares corners with 8 Cu and 4 Mn.", "The formation energy is relative to fcc Cu, antiferromagnetic δ-Mn (lower in r²SCAN than its usual form), diamond Si and orthorhombic S₈.", "The MnS in the mixture lies 45 meV per atom below its usual form, which is in space group Fm-3m (COD 9008675).", "Another structure of this formula, one from the Materials Project in space group Pmn2_1, lies 1 meV per atom above the crystal, which counts as a tie, and has nearly the same volume.", "The relaxed crystal is itself among the listed phases, one from Alexandria.", "Without a U, the gap in r²SCAN of a compound with moments on an open d shell can be several times too narrow."]}, "run_times": {"relaxation_and_ground_state": ["The learned potential PET-OMat, first guess at the structure, which DFT may not use (8 atoms): 9 s on 4 vCPUs (AMD EPYC).", "r²SCAN single point, 9 runs (spin-polarised): from 7 s (8 atoms, 36 k-points, light settings) to 23 s (16 atoms, 32 k-points, light settings) on 4 vCPUs (AMD EPYC), summing to 2.0 min.", "r²SCAN single point (16 atoms, 128 k-points, spin-polarised): 17 s on 16 vCPUs (Intel Xeon).", "r²SCAN relaxation (8 atoms, 75 k-points, spin-polarised, 6 steps): 17 s on 4 vCPUs (AMD EPYC).", "r²SCAN single point with band energies, 2 runs (16 atoms, 128 k-points, spin-polarised): 18 s (bands at 27 k-points) and 29 s (bands at 77 k-points) on 16 vCPUs (AMD EPYC).", "Together these used 27 vCPU-minutes."]}}